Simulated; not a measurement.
{"formula": "NH4Sn(HPO4)F", "space_group": "Pnma", "property": "band gap under pressure", "method": {"name": "r²SCAN+rVV10, from cells of slightly less and more volume with the shape and atoms relaxed, at 0 K", "program": "dft", "known_error": "In our tests of r²SCAN on nine mostly stiff crystals without moments, the gap's dE/d ln V was on average 1.0 eV from the measured one and its dE/dP 7 meV per GPa, though a soft crystal's error per GPa can be many times that."}, "notes": ["Its molecules, chains or layers are only weakly bound to one another, so the modulus, and any slope per GPa, is rough.", "The slopes leave out spin–orbit coupling, which can change them.", "The remaining notes are on the crystal's structure and ground state.", "The gap in r²SCAN+rVV10 is typically 20 to 30% too narrow, by our tests."], "caution": "Some of these results are doubtful; see the notes after them.", "values": {"gap_slope_with_pressure_meV_per_GPa": -46.7, "gap_slope_with_log_volume_eV": 1.39, "least_direct_gap_slope_with_log_volume_eV": 1.77, "hydrostatic_bulk_modulus_GPa": 29.8}, "structure": {"cell": {"a": 6.648, "b": 5.277, "c": 14.779}, "sites": [["N", "4c", 0.2024, 0.25, 0.0011], ["H", "4c", 0.0689, 0.25, 0.0365], ["H", "4c", 0.3202, 0.25, 0.0458], ["H", "4c", 0.4541, 0.25, 0.6685], ["H", "8d", 0.2116, 0.0903, 0.9619], ["Sn", "4c", 0.1491, 0.25, 0.2993], ["P", "4c", 0.1246, 0.25, 0.6617], ["O", "4c", 0.1377, 0.25, 0.7646], ["O", "4c", 0.3444, 0.25, 0.6211], ["O", "8d", 0.0186, 0.014, 0.6233], ["F", "4c", 0.3354, 0.25, 0.4105]], "relaxed_in": "r²SCAN+rVV10", "starting_structure": "a measured one from the Crystallography Open Database"}, "ground_state": {"method": "r²SCAN+rVV10", "program": "dft", "energy_above_hull_meV_per_atom": 0, "band_gap_eV": 3.1, "band_gap_with_spin_orbit_eV": 3.09, "magnetic_order": "none"}, "notes_on_the_results": {"notes": ["With 2% less and more volume (steps of 0.02 in ln V), and the shape and atoms relaxed, the pressure changes by +0.64 and −0.55 GPa, which is a bulk modulus of 29.8 GPa. Each 1% of volume changes a by 0.16%, b by 0.18% and c by 0.67%.", "The r²SCAN+rVV10 gap changes by −24 meV when squeezed and by +31 meV when stretched, so dE/d ln V is 1.39 eV and dE/dP is −46.7 meV per GPa.", "The least direct gap changes by −32 meV when squeezed and by +39 meV when stretched, so its dE/d ln V is 1.77 eV and its dE/dP is −59.5 meV per GPa.", "Its elastic constants didn't settle whether the structure is mechanically stable, and these results are for it with its symmetry kept."]}, "run_times": {"this_property": ["r²SCAN+rVV10 relaxation in a fixed cell, 6 runs (52 atoms, 80 k-points): from 19 s (1 step) to 52 s (8 steps) on 16 vCPUs (AMD EPYC), summing to 3.6 min.", "r²SCAN+rVV10 single point with band energies, 3 runs (52 atoms, 24 k-points, bands at 39 k-points): 17 to 21 s each on 16 vCPUs (AMD EPYC), summing to 55 s.", "Together these used 72 vCPU-minutes."]}}